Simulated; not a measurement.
{"series": "A free film of wurtzite (P6₃mc) AlN with (11-20) faces, 10 layers of cations thick, at its crystal's own lattice, with n × (HF taken up) on each face of the cell", "what_changes": "the number n", "about": "These values are gathered from the members' own records, and the series may have further members that aren't given here. A pair of members is compared in the methods that have both. The methods disagree on it if two put it in opposite orders, each by more than any stated margin, and it's otherwise too close to tell if one is within that margin. Signs are counted likewise. A percentage is null where the mean size is within the margin. Agreement between methods doesn't show that they're right.", "quantities": [{"quantity": "the mean surface energy of its two faces, against free HF at 0 K, in J/m²", "methods_and_checks": ["Single points, in VASP unless another code is named, on r²SCAN+rVV10 structures that the learned potential PET-MAD searched, at 0 K with static nuclei. One-shot HSE06 is HSE06's energy and levels on r²SCAN+rVV10's orbitals, without self-consistency. It hasn't been checked against measurements. A search with twice the effort, from another seed, found a lower form, by over 0.02 J/m², in 3 of 34 films with an ending or moved ions that keep their phase. The largest gain was 0.09 J/m², or 8% of their mean surface energy. The records give the forms so found, but a film with no such start may have missed as much."], "members": [{"member": "n = 1", "r²SCAN+rVV10": 0.792, "r²SCAN": 0.638, "PBEsol": 0.676, "LDA": 0.64, "one-shot HSE06": 0.662}, {"member": "n = 3", "note": "It was cut through a plane of cations, which left at least one face grooved or stepped, with its outer plane only partly filled. Its layers here are equal groups of cations in order of their heights as cut, and one may span two planes. It lies on another cut of the crystal than the one that breaks the fewest bonds, on which it ended higher or left its phase. Like films may lie on either cut, and a difference between them can be mainly due to that. The bare film that its change counts from lies on another cut of the crystal, so that change includes rearranging the film from one cut to the other.", "r²SCAN+rVV10": -2.192, "r²SCAN": -2.23, "PBEsol": -1.955, "LDA": -2.425, "one-shot HSE06": -1.922}], "agreement": {"margin": 0.02, "all methods": {"on_each_member's_sign": {"agree": 2, "disagree": 0}, "on_each_pair's_order": {"agree": 1, "disagree": 0}}, "r²SCAN against r²SCAN+rVV10": {"on_each_member's_sign": {"agree": 2, "disagree": 0}, "on_each_pair's_order": {"agree": 1, "disagree": 0}, "mean_difference": -0.096, "mean_absolute_difference_as_percent_of_the_mean_size": 6.4, "mean_absolute_difference_in_changes_between_members_as_percent_of_their_mean_size": 3.9}, "PBEsol against r²SCAN+rVV10": {"on_each_member's_sign": {"agree": 2, "disagree": 0}, "on_each_pair's_order": {"agree": 1, "disagree": 0}, "mean_difference": 0.0605, "mean_absolute_difference_as_percent_of_the_mean_size": 11.8, "mean_absolute_difference_in_changes_between_members_as_percent_of_their_mean_size": 11.8}, "LDA against r²SCAN+rVV10": {"on_each_member's_sign": {"agree": 2, "disagree": 0}, "on_each_pair's_order": {"agree": 1, "disagree": 0}, "mean_difference": -0.192, "mean_absolute_difference_as_percent_of_the_mean_size": 12.9, "mean_absolute_difference_in_changes_between_members_as_percent_of_their_mean_size": 2.7}, "one-shot HSE06 against r²SCAN+rVV10": {"on_each_member's_sign": {"agree": 2, "disagree": 0}, "on_each_pair's_order": {"agree": 1, "disagree": 0}, "mean_difference": 0.07, "mean_absolute_difference_as_percent_of_the_mean_size": 13.4, "mean_absolute_difference_in_changes_between_members_as_percent_of_their_mean_size": 13.4}}}, {"quantity": "the film's energy over the compound's usual crystal, against free HF at 0 K, in meV per cation", "methods_and_checks": ["Single points, in VASP unless another code is named, on r²SCAN+rVV10 structures that the learned potential PET-MAD searched, at 0 K with static nuclei. One-shot HSE06 is HSE06's energy and levels on r²SCAN+rVV10's orbitals, without self-consistency. It hasn't been checked against measurements. A search with twice the effort, from another seed, found a lower form, by over 0.02 J/m², in 3 of 34 films with an ending or moved ions that keep their phase. The largest gain was 0.09 J/m², or 8% of their mean surface energy. The records give the forms so found, but a film with no such start may have missed as much."], "members": [{"member": "n = 1", "r²SCAN+rVV10": 132.0, "r²SCAN": 106.4, "PBEsol": 112.7, "LDA": 106.7, "one-shot HSE06": 110.3}, {"member": "n = 3", "note": "It was cut through a plane of cations, which left at least one face grooved or stepped, with its outer plane only partly filled. Its layers here are equal groups of cations in order of their heights as cut, and one may span two planes. It lies on another cut of the crystal than the one that breaks the fewest bonds, on which it ended higher or left its phase. Like films may lie on either cut, and a difference between them can be mainly due to that. The bare film that its change counts from lies on another cut of the crystal, so that change includes rearranging the film from one cut to the other.", "r²SCAN+rVV10": -365.3, "r²SCAN": -371.7, "PBEsol": -325.7, "LDA": -404.1, "one-shot HSE06": -320.3}], "agreement": {"margin": 3.0, "all methods": {"on_each_member's_sign": {"agree": 2, "disagree": 0}, "on_each_pair's_order": {"agree": 1, "disagree": 0}}, "r²SCAN against r²SCAN+rVV10": {"on_each_member's_sign": {"agree": 2, "disagree": 0}, "on_each_pair's_order": {"agree": 1, "disagree": 0}, "mean_difference": -16.0, "mean_absolute_difference_as_percent_of_the_mean_size": 6.4, "mean_absolute_difference_in_changes_between_members_as_percent_of_their_mean_size": 3.9}, "PBEsol against r²SCAN+rVV10": {"on_each_member's_sign": {"agree": 2, "disagree": 0}, "on_each_pair's_order": {"agree": 1, "disagree": 0}, "mean_difference": 10.2, "mean_absolute_difference_as_percent_of_the_mean_size": 11.8, "mean_absolute_difference_in_changes_between_members_as_percent_of_their_mean_size": 11.8}, "LDA against r²SCAN+rVV10": {"on_each_member's_sign": {"agree": 2, "disagree": 0}, "on_each_pair's_order": {"agree": 1, "disagree": 0}, "mean_difference": -32.1, "mean_absolute_difference_as_percent_of_the_mean_size": 12.9, "mean_absolute_difference_in_changes_between_members_as_percent_of_their_mean_size": 2.7}, "one-shot HSE06 against r²SCAN+rVV10": {"on_each_member's_sign": {"agree": 2, "disagree": 0}, "on_each_pair's_order": {"agree": 1, "disagree": 0}, "mean_difference": 11.6, "mean_absolute_difference_as_percent_of_the_mean_size": 13.4, "mean_absolute_difference_in_changes_between_members_as_percent_of_their_mean_size": 13.4}}}, {"quantity": "the film's gap, in eV", "methods_and_checks": ["Single points, in VASP unless another code is named, on r²SCAN+rVV10 structures that the learned potential PET-MAD searched, at 0 K with static nuclei. One-shot HSE06 is HSE06's energy and levels on r²SCAN+rVV10's orbitals, without self-consistency. The crystals' ionisation energies in HSE06, one-shot or self-consistent, against 9 from photoemission on oxides and GaN: 7% off on average (our mark is 10%), and 3 are too large in size; the changes between them are 71% off (mark 50%), and 24 of 27 go the right way. This missed our marks. A search with twice the effort, from another seed, found a lower form, by over 0.02 J/m², in 3 of 34 films with an ending or moved ions that keep their phase. The largest gain was 0.09 J/m², or 8% of their mean surface energy. The records give the forms so found, but a film with no such start may have missed as much. With hydrogen on the faces, the levels depend on which of several nearly tied arrangements is lowest. In 33 of our first 94 watered films with several forms, those within 0.1 eV of each other differed by over 0.5 eV in the vacuum's step, and by up to 1.9 eV, or 30% of an ionisation energy. One-shot gaps are wider than self-consistent ones by 10% in TiO2, 32% in CeO2, and within 5% of them in our other compounds that had both."], "members": [{"member": "n = 1", "r²SCAN+rVV10": 3.6, "one-shot HSE06": 4.4}, {"member": "n = 3", "note": "It was cut through a plane of cations, which left at least one face grooved or stepped, with its outer plane only partly filled. Its layers here are equal groups of cations in order of their heights as cut, and one may span two planes. It lies on another cut of the crystal than the one that breaks the fewest bonds, on which it ended higher or left its phase. Like films may lie on either cut, and a difference between them can be mainly due to that. The bare film that its change counts from lies on another cut of the crystal, so that change includes rearranging the film from one cut to the other.", "r²SCAN+rVV10": 5.03, "one-shot HSE06": 5.77}], "agreement": {"margin": 0.05, "one-shot HSE06 against r²SCAN+rVV10": {"on_each_member's_sign": {"agree": 2, "disagree": 0}, "on_each_pair's_order": {"agree": 1, "disagree": 0}, "mean_difference": 0.77, "mean_absolute_difference_as_percent_of_the_mean_size": 17.8, "mean_absolute_difference_in_changes_between_members_as_percent_of_their_mean_size": 4.2}}}, {"quantity": "the crystal's ionisation energy through the film's faces, as their mean, in eV", "methods_and_checks": ["Single points, in VASP unless another code is named, on r²SCAN+rVV10 structures that the learned potential PET-MAD searched, at 0 K with static nuclei. One-shot HSE06 is HSE06's energy and levels on r²SCAN+rVV10's orbitals, without self-consistency. The crystals' ionisation energies in HSE06, one-shot or self-consistent, against 9 from photoemission on oxides and GaN: 7% off on average (our mark is 10%), and 3 are too large in size; the changes between them are 71% off (mark 50%), and 24 of 27 go the right way. This missed our marks. A search with twice the effort, from another seed, found a lower form, by over 0.02 J/m², in 3 of 34 films with an ending or moved ions that keep their phase. The largest gain was 0.09 J/m², or 8% of their mean surface energy. The records give the forms so found, but a film with no such start may have missed as much. With hydrogen on the faces, the levels depend on which of several nearly tied arrangements is lowest. In 33 of our first 94 watered films with several forms, those within 0.1 eV of each other differed by over 0.5 eV in the vacuum's step, and by up to 1.9 eV, or 30% of an ionisation energy. One-shot gaps are wider than self-consistent ones by 10% in TiO2, 32% in CeO2, and within 5% of them in our other compounds that had both."], "members": [{"member": "n = 1", "r²SCAN+rVV10": 7.31, "one-shot HSE06": 7.87}, {"member": "n = 3", "note": "It was cut through a plane of cations, which left at least one face grooved or stepped, with its outer plane only partly filled. Its layers here are equal groups of cations in order of their heights as cut, and one may span two planes. It lies on another cut of the crystal than the one that breaks the fewest bonds, on which it ended higher or left its phase. Like films may lie on either cut, and a difference between them can be mainly due to that. The bare film that its change counts from lies on another cut of the crystal, so that change includes rearranging the film from one cut to the other.", "r²SCAN+rVV10": 8.03, "one-shot HSE06": 8.59}], "agreement": {"margin": 0.05, "one-shot HSE06 against r²SCAN+rVV10": {"on_each_member's_sign": {"agree": 2, "disagree": 0}, "on_each_pair's_order": {"agree": 1, "disagree": 0}, "mean_difference": 0.56, "mean_absolute_difference_as_percent_of_the_mean_size": 7.3, "mean_absolute_difference_in_changes_between_members_as_percent_of_their_mean_size": 0.0}}}, {"quantity": "the energy of the change from the bare film, against free HF at 0 K, in eV for each (HF taken up)", "methods_and_checks": ["Single points, in VASP unless another code is named, on r²SCAN+rVV10 structures that the learned potential PET-MAD searched, at 0 K with static nuclei. One-shot HSE06 is HSE06's energy and levels on r²SCAN+rVV10's orbitals, without self-consistency. It hasn't been checked against measurements. A search with twice the effort, from another seed, found a lower form, by over 0.02 J/m², in 3 of 34 films with an ending or moved ions that keep their phase. The largest gain was 0.09 J/m², or 8% of their mean surface energy. The records give the forms so found, but a film with no such start may have missed as much."], "members": [{"member": "n = 1", "r²SCAN+rVV10": -3.251, "r²SCAN": -3.173, "PBEsol": -2.946, "LDA": -3.233, "one-shot HSE06": -2.985}, {"member": "n = 3", "note": "It was cut through a plane of cations, which left at least one face grooved or stepped, with its outer plane only partly filled. Its layers here are equal groups of cations in order of their heights as cut, and one may span two planes. It lies on another cut of the crystal than the one that breaks the fewest bonds, on which it ended higher or left its phase. Like films may lie on either cut, and a difference between them can be mainly due to that. The bare film that its change counts from lies on another cut of the crystal, so that change includes rearranging the film from one cut to the other.", "r²SCAN+rVV10": -2.741, "r²SCAN": -2.651, "PBEsol": -2.443, "LDA": -2.78, "one-shot HSE06": -2.43}], "agreement": {"margin": 0.03, "all methods": {"on_each_member's_sign": {"agree": 2, "disagree": 0}, "on_each_pair's_order": {"agree": 1, "disagree": 0}}, "r²SCAN against r²SCAN+rVV10": {"on_each_member's_sign": {"agree": 2, "disagree": 0}, "on_each_pair's_order": {"agree": 1, "disagree": 0}, "mean_difference": 0.084, "mean_absolute_difference_as_percent_of_the_mean_size": 2.8, "mean_absolute_difference_in_changes_between_members_as_percent_of_their_mean_size": 2.4}, "PBEsol against r²SCAN+rVV10": {"on_each_member's_sign": {"agree": 2, "disagree": 0}, "on_each_pair's_order": {"agree": 1, "disagree": 0}, "mean_difference": 0.301, "mean_absolute_difference_as_percent_of_the_mean_size": 10.1, "mean_absolute_difference_in_changes_between_members_as_percent_of_their_mean_size": 1.4}, "LDA against r²SCAN+rVV10": {"on_each_member's_sign": {"agree": 2, "disagree": 0}, "on_each_pair's_order": {"agree": 1, "disagree": 0}, "mean_difference": -0.0105, "mean_absolute_difference_as_percent_of_the_mean_size": 1.0, "mean_absolute_difference_in_changes_between_members_as_percent_of_their_mean_size": 11.2}, "one-shot HSE06 against r²SCAN+rVV10": {"on_each_member's_sign": {"agree": 2, "disagree": 0}, "on_each_pair's_order": {"agree": 1, "disagree": 0}, "mean_difference": 0.288, "mean_absolute_difference_as_percent_of_the_mean_size": 9.6, "mean_absolute_difference_in_changes_between_members_as_percent_of_their_mean_size": 8.8}}}, {"quantity": "the mean surface stress, in N/m", "methods_and_checks": ["Single points, in VASP unless another code is named, on r²SCAN+rVV10 structures that the learned potential PET-MAD searched, at 0 K with static nuclei. One-shot HSE06 is HSE06's energy and levels on r²SCAN+rVV10's orbitals, without self-consistency. It hasn't been checked against measurements. A search with twice the effort, from another seed, found a lower form, by over 0.02 J/m², in 3 of 34 films with an ending or moved ions that keep their phase. The largest gain was 0.09 J/m², or 8% of their mean surface energy. The records give the forms so found, but a film with no such start may have missed as much."], "members": [{"member": "n = 1", "r²SCAN+rVV10": -1.14}, {"member": "n = 3", "note": "It was cut through a plane of cations, which left at least one face grooved or stepped, with its outer plane only partly filled. Its layers here are equal groups of cations in order of their heights as cut, and one may span two planes. It lies on another cut of the crystal than the one that breaks the fewest bonds, on which it ended higher or left its phase. Like films may lie on either cut, and a difference between them can be mainly due to that. The bare film that its change counts from lies on another cut of the crystal, so that change includes rearranging the film from one cut to the other.", "r²SCAN+rVV10": -3.13}]}, {"quantity": "the polar shift in the film's middle, as a percentage of the crystal's", "methods_and_checks": ["Single points, in VASP unless another code is named, on r²SCAN+rVV10 structures that the learned potential PET-MAD searched, at 0 K with static nuclei. One-shot HSE06 is HSE06's energy and levels on r²SCAN+rVV10's orbitals, without self-consistency. It hasn't been checked against measurements. A search with twice the effort, from another seed, found a lower form, by over 0.02 J/m², in 3 of 34 films with an ending or moved ions that keep their phase. The largest gain was 0.09 J/m², or 8% of their mean surface energy. The records give the forms so found, but a film with no such start may have missed as much. With hydrogen on the faces, the levels depend on which of several nearly tied arrangements is lowest. In 33 of our first 94 watered films with several forms, those within 0.1 eV of each other differed by over 0.5 eV in the vacuum's step, and by up to 1.9 eV, or 30% of an ionisation energy."], "members": [{"member": "n = 1", "r²SCAN+rVV10": 100.0}, {"member": "n = 3", "note": "It was cut through a plane of cations, which left at least one face grooved or stepped, with its outer plane only partly filled. Its layers here are equal groups of cations in order of their heights as cut, and one may span two planes. It lies on another cut of the crystal than the one that breaks the fewest bonds, on which it ended higher or left its phase. Like films may lie on either cut, and a difference between them can be mainly due to that. The bare film that its change counts from lies on another cut of the crystal, so that change includes rearranging the film from one cut to the other.", "r²SCAN+rVV10": 100.0}]}]}